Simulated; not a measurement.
{"material": "amorphous Sn₅₅Ga₂₈Zn₁₇ oxide", "family": "amorphous oxide semiconductors", "design": {"base": "Sn", "second": "Zn", "second_percent": 17, "third": "Ga", "third_percent": 28, "fourth": null, "fourth_percent": 0}, "nominal_atomic_percent": {"Ga": 10.41, "O": 62.83, "Sn": 20.45, "Zn": 6.32}, "method": "One cell of this glass, which learned potentials quenched from the melt and DFT then relaxed. One cell's values scatter about the glass's. Springs kept the hot anions from pairing. So fast a quench leaves more disorder than a real glass has, and the composition may really crystallise or unmix. VASP then calculated the cells in r²SCAN+rVV10 at one k-point, without spin. A cell counts as relaxed if no force is over 0.15 eV/Å. A learned potential proposes how the ions follow a strain or a field, and directions in which it slides are pinned. That can leave one cell's modulus a fifth too high. The moduli are Voigt's averages, an upper bound. Neighbours are counted within 1.32 times the cation's usual distance to its three nearest anions, and their means are over the cations. The mean bond length averages each kind of bond's median. The formation energy is from the elements' crystals and molecules, whose runs had their own cutoff and k-meshes, with no correction. The electrons' responses are plain r²SCAN's. ε∞ is from our DFT code, by perturbation theory on a 3×3×3 mesh, with the cells as VASP had relaxed them. The ions' part of κ is VASP's, with Born charges from a finite field at one k-point. The spectrum is VASP's, of independent electrons on a 3×3×3 mesh, with the empty bands raised by HSE06's shift. Tauc's line is fitted where α is 30,000 to 200,000 per cm, and no gap is given where it ends well below the cells' lowest transitions. The index is at 633 nm, from our DFT code's ε∞, with that spectrum's dispersion.", "check_against_measurements": {"summary": "Against measurements on dense films and bulk glasses of oxides and oxynitrides, this method's mean error, and its root-mean-square error in a change, were: density 1% low and 5% (45 cases); Young's modulus 18% low and 21% (29 cases); index 1% high and 3% (34 cases); dielectric constant κ 3% low and 37% (76 cases); Tauc gap 13% low and 23% (31 cases, and 1 with no value). Over amorphous materials of all sorts, they were 1% high and 2% for 50 bond lengths, and 1% high and 13% for 53 coordination numbers. No formation energy or thermal conductivity was compared. Those cases had ε∞ from VASP's finite field at one k-point, so the index and κ with our DFT code's ε∞ haven't been compared with measurements.", "properties": {"density": {"bar": "met", "least_change_taken_as_resolved": "12%"}, "Young's modulus": {"bar": "missed, with an error in a change of 21% (23% among films), against a bar of 11% and 64% for predicting no change", "least_change_taken_as_resolved": "26%"}, "refractive index": {"bar": "missed, with an error in a change of 4.1% among films, against a bar of 3.5% and 19% for predicting no change", "least_change_taken_as_resolved": "7%"}, "dielectric constant κ": {"bar": "missed, with an error in a change of 37% (45% among films), against a bar of 15% and 90% for predicting no change", "least_change_taken_as_resolved": "57%"}, "mean bond length": {"bar": "missed, with an error in a change of 2.7% among films, against a bar of 2% and 22% for predicting no change", "least_change_taken_as_resolved": "4%"}, "mean coordination number": {"bar": "missed, with an error in a change of 13% (15% among films), against a bar of 10% and 69% for predicting no change", "least_change_taken_as_resolved": "17%"}}}, "atoms_in_the_cell": {"Ga": 10, "O": 61, "Sn": 20, "Zn": 6}, "density_g_per_cm3": 6.411, "youngs_modulus_gpa": 140.096, "mean_coordination": 5.472, "mean_bond_length_angstrom": 2.029, "formation_energy_ev_per_atom": -1.833, "static_dielectric_constant": 14.472, "refractive_index": 2.094, "bulk_modulus_gpa": 120.554, "shear_modulus_gpa": 53.623, "electronic_dielectric_constant": 4.197, "hse06_gap_between_levels_at_gamma_ev": 2.227, "failures": [], "structure_from_the_learned_potential": {"cubic_cell_side_angstrom": 10.488, "positions_angstrom": {"Ga": [[2.612, 0.371, 2.079], [5.072, 1.699, 1.612], [2.086, 2.613, 7.799], [3.412, 7.69, 4.029], [6.548, 8.091, 4.128], [9.63, 0.594, 1.237], [7.999, 5.454, 3.756], [1.293, 10.079, 4.579], [9.812, 7.511, 3.803], [10.182, 10.104, 6.931]], "O": [[5.114, 2.566, 5.298], [5.842, 2.601, 8.051], [0.881, 8.944, 6.115], [8.218, 1.779, 7.919], [6.125, 5.433, 2.678], [7.51, 9.749, 9.075], [0.345, 6.597, 2.47], [3.288, 3.753, 3.483], [1.264, 5.278, 10.367], [2.604, 3.173, 6.18], [2.325, 0.788, 8.131], [3.158, 6.141, 7.737], [0.97, 3.912, 1.989], [5.674, 10.215, 6.294], [8.907, 6.697, 0.059], [3.194, 3.503, 9.005], [9.011, 4.278, 9.977], [8.887, 9.408, 1.061], [7.994, 7.297, 3.263], [0.856, 8.194, 10.296], [3.265, 1.926, 1.085], [9.369, 6.104, 4.963], [4.442, 5.751, 5.014], [9.249, 1.386, 2.844], [1.618, 1.261, 3.502], [6.074, 2.814, 2.681], [6.186, 7.939, 0.706], [8.311, 7.51, 8.197], [2.302, 9.108, 3.19], [8.449, 4.475, 7.321], [10.118, 9.3, 3.773], [0.418, 6.268, 7.483], [3.679, 8.169, 5.909], [0.493, 4.041, 4.608], [2.905, 0.233, 5.528], [6.545, 7.5, 5.864], [2.628, 8.772, 8.312], [5.943, 0.183, 0.77], [0.296, 3.226, 7.487], [7.576, 1.669, 5.144], [0.923, 0.238, 1.0], [5.023, 7.969, 3.15], [0.955, 2.351, 9.855], [3.037, 6.475, 2.486], [10.463, 0.812, 5.547], [3.772, 7.315, 0.02], [10.273, 10.045, 8.75], [7.082, 9.86, 3.662], [6.469, 5.242, 10.385], [7.058, 4.422, 4.986], [3.184, 9.762, 0.56], [8.643, 1.566, 0.003], [4.91, 0.119, 8.874], [8.723, 4.534, 2.297], [8.554, 9.565, 6.21], [4.261, 0.858, 3.208], [1.79, 6.721, 4.779], [4.072, 4.65, 0.621], [5.356, 8.087, 8.188], [5.974, 5.253, 7.871], [5.981, 2.633, 0.082]], "Sn": [[5.253, 4.167, 4.023], [3.151, 2.053, 4.69], [6.76, 1.134, 9.416], [1.801, 5.16, 3.494], [6.987, 8.93, 7.28], [4.872, 9.005, 10.106], [9.25, 8.526, 9.796], [9.649, 2.635, 9.055], [4.893, 6.581, 6.774], [5.085, 4.048, 9.352], [8.786, 0.252, 4.469], [2.299, 3.545, 0.375], [3.838, 10.038, 7.168], [7.084, 3.006, 6.526], [10.064, 5.322, 0.994], [10.231, 4.829, 6.329], [4.927, 6.429, 1.416], [1.892, 7.368, 6.741], [1.675, 10.082, 9.674], [7.843, 5.703, 8.964]], "Zn": [[7.069, 9.352, 1.713], [1.757, 7.953, 1.585], [7.087, 3.891, 1.361], [0.126, 2.616, 3.34], [5.823, 0.775, 4.547], [2.29, 6.632, 9.483]]}}, "structure_relaxed_by_dft": {"cubic_cell_side_angstrom": 10.477, "positions_angstrom": {"Ga": [[2.618, 0.357, 2.081], [5.073, 1.688, 1.604], [2.074, 2.612, 7.786], [3.406, 7.697, 4.018], [6.545, 8.087, 4.113], [9.621, 0.585, 1.248], [7.983, 5.46, 3.748], [1.288, 10.082, 4.578], [9.816, 7.514, 3.807], [10.173, 10.117, 6.938]], "O": [[5.097, 2.565, 5.297], [5.825, 2.596, 8.038], [0.885, 8.949, 6.125], [8.204, 1.779, 7.912], [6.126, 5.439, 2.684], [7.508, 9.734, 9.059], [0.345, 6.587, 2.465], [3.284, 3.754, 3.472], [1.254, 5.257, 10.346], [2.58, 3.175, 6.158], [2.314, 0.782, 8.112], [3.154, 6.124, 7.715], [0.967, 3.903, 1.992], [5.675, 10.202, 6.286], [8.896, 6.684, 0.057], [3.186, 3.496, 8.995], [8.999, 4.261, 9.967], [8.883, 9.381, 1.066], [7.998, 7.305, 3.242], [0.856, 8.172, 10.267], [3.261, 1.915, 1.074], [9.344, 6.118, 4.982], [4.428, 5.75, 4.998], [9.236, 1.389, 2.85], [1.616, 1.268, 3.497], [6.07, 2.814, 2.68], [6.19, 7.918, 0.697], [8.312, 7.498, 8.181], [2.297, 9.099, 3.184], [8.429, 4.48, 7.314], [10.111, 9.309, 3.767], [0.42, 6.272, 7.498], [3.679, 8.165, 5.901], [0.477, 4.057, 4.606], [2.91, 0.237, 5.52], [6.541, 7.483, 5.848], [2.634, 8.761, 8.303], [5.942, 0.173, 0.762], [0.286, 3.238, 7.496], [7.574, 1.68, 5.147], [0.929, 0.219, 1.011], [5.019, 7.971, 3.131], [0.954, 2.325, 9.858], [3.035, 6.467, 2.48], [10.451, 0.84, 5.549], [3.78, 7.287, 10.473], [10.258, 10.059, 8.763], [7.081, 9.859, 3.66], [6.463, 5.232, 10.374], [7.041, 4.426, 4.993], [3.189, 9.734, 0.556], [8.621, 1.553, 0.012], [4.903, 0.114, 8.86], [8.718, 4.519, 2.3], [8.554, 9.557, 6.202], [4.261, 0.847, 3.198], [1.768, 6.726, 4.779], [4.069, 4.636, 0.629], [5.364, 8.067, 8.177], [5.96, 5.245, 7.861], [5.975, 2.629, 0.076]], "Sn": [[5.249, 4.164, 4.013], [3.149, 2.053, 4.678], [6.753, 1.124, 9.407], [1.798, 5.161, 3.492], [6.99, 8.913, 7.261], [4.871, 8.98, 10.087], [9.239, 8.516, 9.786], [9.638, 2.61, 9.058], [4.89, 6.569, 6.76], [5.075, 4.042, 9.342], [8.774, 0.262, 4.473], [2.296, 3.536, 0.382], [3.836, 10.027, 7.154], [7.067, 3.009, 6.523], [10.052, 5.312, 0.993], [10.213, 4.838, 6.336], [4.925, 6.419, 1.409], [1.892, 7.369, 6.739], [1.679, 10.073, 9.668], [7.835, 5.695, 8.955]], "Zn": [[7.066, 9.335, 1.715], [1.745, 7.939, 1.579], [7.096, 3.873, 1.355], [0.114, 2.625, 3.351], [5.819, 0.78, 4.535], [2.278, 6.612, 9.467]]}}, "run_times": ["r²SCAN response to a field in our DFT code, 4 runs (97 to 99 atoms): 25 to 28 s each on one H100."]}